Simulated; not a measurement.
{"material": "Pd(111) on TiSi₂(001) (C54 structure)", "family": "metal films on ceramics with which they would react", "design": {"metal": "Pd(111)", "substrate": "TiSi2(001)"}, "interface": "Pd(111) on TiSi₂(001) (C54 structure)", "metal_structure": "fcc", "model": "A clean film on a clean face, at 0 K. It is strained to a common cell with at least six of its atoms to a layer, and never to a smaller one or a multiple of that, even where the two lattices match, so it usually meets the face at many different sites. The work of adhesion is the work to part them, or twice the metal's surface energy if that is less. The contact angle follows from it by the Young–Dupré equation.", "method": "r²SCAN+rVV10 with PAW at 450 eV, in the DFT code. The learned potential PET-MAD searched for the face's reconstruction and the film's placing, and DFT relaxed the lowest that it found, with the ceramic's lower half held and the film's outer layers rigid. There is no dipole correction. Each material's crystal and surface energy, and an insulator's band edges, were calculated once beforehand, and aren't among this design's timed runs.", "check_against_measurements": {"summary": "This method failed its check. On 45 pairs that would react, changes in the work of adhesion were 1.3 J/m² from those of liquid drops, mostly read at second hand, where 0.45 was allowed and predicting none gives 0.94. Under half of the large changes had the right sign. The drops' works were divided by 0.78, for temperature. A real drop lies on the products of its reaction, while this film lies on the unreacted crystal. The angle was not scored, and the height and any barrier are unchecked.", "properties": {}}, "known_limit": "The work to part is the strained film's, while the metal's surface energy is the unstrained one. The contact angle, the cap on the work of adhesion and any interface energy therefore mix the two, and may be biased where the strain changes the film's area by over 5%, as it does in this cell. The size of that bias wasn't calculated.", "work_of_adhesion_J_per_m2": 3.78, "work_to_part_J_per_m2": 4.36, "work_to_part_before_sides_relax_J_per_m2": 4.5, "work_to_part_by_PET_MAD_J_per_m2": 3.75, "given_back_as_sides_relax_J_per_m2": {"film": 0.08, "ceramic": 0.05}, "contact_angle_degrees": 0, "metal_surface_energy_J_per_m2": 1.89, "ceramic_surface_energy_mean_of_both_faces_J_per_m2": 2.26, "first_layer_above_highest_ceramic_atom_angstrom": 2.1, "first_layer_to_nearest_ceramic_atom": {"Pd–Si": {"least_angstrom": 2.29, "mean_angstrom": 2.51, "film_atoms": 13, "film_atoms_near_the_least": 10, "near_means_within_angstrom": 0.35}, "Pd–Ti": {"least_angstrom": 2.44, "mean_angstrom": 2.74, "film_atoms": 13, "film_atoms_near_the_least": 7, "near_means_within_angstrom": 0.35}}, "in_the_top_angstrom_of_a_cell_of_the_bare_face": "1 Ti and 2 Si", "area_angstrom2": 78.3, "film_principal_strains": [-0.0383, -0.0445], "angle_as_laid_between_film_shortest_in_plane_bond_and_face_shortest_repeat_degrees": 13.8, "k_mesh": [3, 3, 1], "crystals": ["TiSi₂ is indexed in Fddd, with a = 4.771 Å, b = 8.210 Å, c = 8.514 Å, as DFT relaxed it. It started from the Crystallography Open Database's entry 1532210, which PET-MAD relaxed first."], "structure_relaxed_by_PET_MAD": {"cell_angstrom": [[-4.702, 8.25, 0.0], [-9.495, 0.0, 0.0], [0.0, 0.0, 26.582]], "elements": ["Si", "Si", "Si", "Si", "Si", "Si", "Si", "Si", "Ti", "Ti", "Ti", "Ti", "Ti", "Ti", "Ti", "Ti", "Si", "Si", "Si", "Si", "Si", "Si", "Si", "Si", "Ti", "Ti", "Ti", "Ti", "Si", "Si", "Si", "Si", "Si", "Si", "Si", "Si", "Ti", "Ti", "Ti", "Ti", "Si", "Si", "Si", "Si", "Si", "Si", "Si", "Si", "Pd", "Pd", "Pd", "Pd", "Pd", "Pd", "Pd", "Pd", "Pd", "Pd", "Pd", "Pd", "Pd", "Pd", "Pd", "Pd", "Pd", "Pd", "Pd", "Pd", "Pd", "Pd", "Pd", "Pd", "Pd", "Pd", "Pd", "Pd", "Pd", "Pd", "Pd", "Pd", "Pd", "Pd", "Pd", "Pd", "Pd", "Pd", "Pd", "Pd", "Pd", "Pd", "Pd", "Pd", "Pd", "Pd", "Pd", "Pd", "Pd", "Pd", "Pd", "Pd"], "positions_angstrom": [[-3.529, 0.607, 5.513], [-5.88, 4.732, 5.513], [-8.277, 0.607, 5.513], [-10.628, 4.732, 5.513], [-3.571, 3.518, 5.513], [-5.922, 7.643, 5.513], [-8.319, 3.518, 5.513], [-10.67, 7.643, 5.513], [-5.924, 2.062, 5.5], [-8.274, 6.187, 5.5], [-1.176, 2.062, 5.5], [-3.527, 6.187, 5.5], [-3.549, 2.062, 7.63], [-5.9, 6.187, 7.63], [-8.297, 2.062, 7.63], [-10.648, 6.187, 7.63], [-5.944, 3.454, 7.63], [-8.295, 7.579, 7.63], [-10.692, 3.454, 7.63], [-13.043, 7.579, 7.63], [-1.154, 0.671, 7.63], [-3.505, 4.796, 7.63], [-5.902, 0.671, 7.63], [-8.253, 4.796, 7.63], [-2.369, -0.012, 9.801], [-4.723, 4.12, 9.783], [-7.116, -0.004, 9.764], [-9.475, 4.12, 9.809], [-2.316, 2.703, 9.758], [-4.674, 6.838, 9.77], [-7.082, 2.75, 9.727], [-9.405, 6.866, 9.772], [-4.781, 1.419, 9.775], [-7.121, 5.527, 9.778], [-9.522, 1.363, 9.762], [-11.868, 5.512, 9.735], [-2.274, 4.117, 11.855], [0.052, -0.053, 11.915], [-7.183, 4.109, 11.882], [-4.78, 0.046, 11.912], [-2.466, 1.41, 11.954], [-4.506, 5.488, 11.931], [-7.181, 1.483, 11.825], [-9.495, 5.615, 11.979], [-4.861, 2.799, 11.984], [-7.031, 6.82, 11.968], [-9.519, 2.588, 11.958], [-11.706, 6.784, 11.856], [-13.34, 11.38, 14.071], [-15.245, 13.277, 14.077], [-12.391, 6.947, 14.063], [-17.797, 12.648, 14.063], [-14.142, 8.877, 14.314], [-14.93, 6.306, 13.913], [-10.796, 11.981, 14.143], [-15.911, 10.759, 13.955], [-16.713, 8.214, 13.94], [-7.989, 5.656, 13.938], [-18.489, 10.078, 14.039], [-9.807, 7.518, 14.264], [-11.56, 9.443, 14.096], [-12.297, 12.443, 16.446], [-9.41, 6.064, 16.512], [-11.25, 7.987, 16.51], [-11.979, 5.448, 16.458], [-13.033, 9.913, 16.532], [-13.808, 7.342, 16.492], [-19.242, 13.077, 16.468], [-14.866, 11.787, 16.436], [-15.632, 9.263, 16.5], [-16.358, 6.722, 16.366], [-17.42, 11.168, 16.428], [-8.667, 8.624, 16.47], [-10.473, 10.523, 16.485], [-6.508, 5.244, 18.835], [-8.323, 7.147, 18.835], [-10.139, 9.051, 18.835], [-10.883, 6.513, 18.835], [-11.954, 10.955, 18.835], [-12.699, 8.416, 18.835], [-13.443, 5.878, 18.835], [-13.77, 12.859, 18.835], [-14.514, 10.32, 18.835], [-15.259, 7.782, 18.835], [-16.33, 12.224, 18.835], [-17.074, 9.686, 18.835], [-18.89, 11.59, 18.835], [-13.413, 11.378, 21.082], [-15.228, 13.282, 21.082], [-12.342, 6.936, 21.082], [-17.788, 12.647, 21.082], [-14.157, 8.84, 21.082], [-14.902, 6.301, 21.082], [-10.853, 12.012, 21.082], [-15.973, 10.743, 21.082], [-16.717, 8.205, 21.082], [-7.966, 5.667, 21.082], [-18.533, 10.109, 21.082], [-9.782, 7.57, 21.082], [-11.597, 9.474, 21.082]]}, "structure_relaxed_by_DFT": {"cell_angstrom": [[-4.702, 8.25, 0.0], [-9.495, 0.0, 0.0], [0.0, 0.0, 26.582]], "elements": ["Si", "Si", "Si", "Si", "Si", "Si", "Si", "Si", "Ti", "Ti", "Ti", "Ti", "Ti", "Ti", "Ti", "Ti", "Si", "Si", "Si", "Si", "Si", "Si", "Si", "Si", "Ti", "Ti", "Ti", "Ti", "Si", "Si", "Si", "Si", "Si", "Si", "Si", "Si", "Ti", "Ti", "Ti", "Ti", "Si", "Si", "Si", "Si", "Si", "Si", "Si", "Si", "Pd", "Pd", "Pd", "Pd", "Pd", "Pd", "Pd", "Pd", "Pd", "Pd", "Pd", "Pd", "Pd", "Pd", "Pd", "Pd", "Pd", "Pd", "Pd", "Pd", "Pd", "Pd", "Pd", "Pd", "Pd", "Pd", "Pd", "Pd", "Pd", "Pd", "Pd", "Pd", "Pd", "Pd", "Pd", "Pd", "Pd", "Pd", "Pd", "Pd", "Pd", "Pd", "Pd", "Pd", "Pd", "Pd", "Pd", "Pd", "Pd", "Pd", "Pd", "Pd"], "positions_angstrom": [[-3.529, 0.607, 5.513], [-5.88, 4.732, 5.513], [-8.277, 0.607, 5.513], [-10.628, 4.732, 5.513], [-3.571, 3.518, 5.513], [-5.922, 7.643, 5.513], [-8.319, 3.518, 5.513], [-10.67, 7.643, 5.513], [-5.924, 2.062, 5.5], [-8.274, 6.187, 5.5], [-1.176, 2.062, 5.5], [-3.527, 6.187, 5.5], [-3.549, 2.062, 7.63], [-5.9, 6.187, 7.63], [-8.297, 2.062, 7.63], [-10.648, 6.187, 7.63], [-5.944, 3.454, 7.63], [-8.295, 7.579, 7.63], [-10.692, 3.454, 7.63], [-13.043, 7.579, 7.63], [-1.154, 0.671, 7.63], [-3.505, 4.796, 7.63], [-5.902, 0.671, 7.63], [-8.253, 4.796, 7.63], [-2.366, -0.014, 9.799], [-4.719, 4.113, 9.781], [-7.113, -0.01, 9.767], [-9.468, 4.11, 9.814], [-2.32, 2.693, 9.778], [-4.677, 6.825, 9.785], [-7.076, 2.722, 9.748], [-9.4, 6.836, 9.789], [-4.77, 1.412, 9.786], [-7.108, 5.53, 9.791], [-9.52, 1.382, 9.783], [-11.862, 5.517, 9.752], [-2.319, 4.127, 11.884], [0.037, -0.058, 11.929], [-7.145, 4.097, 11.892], [-4.732, 0.029, 11.926], [-2.408, 1.399, 11.924], [-4.582, 5.469, 11.915], [-7.159, 1.436, 11.825], [-9.489, 5.559, 11.944], [-4.854, 2.755, 11.918], [-7.002, 6.821, 11.932], [-9.521, 2.622, 11.947], [-11.729, 6.809, 11.845], [-13.361, 11.415, 14.062], [-15.25, 13.312, 14.067], [-12.383, 6.982, 14.037], [-17.804, 12.69, 14.076], [-14.148, 8.924, 14.254], [-14.925, 6.345, 13.895], [-10.802, 12.018, 14.133], [-15.942, 10.793, 13.94], [-16.728, 8.243, 13.907], [-7.99, 5.69, 13.873], [-18.512, 10.113, 13.997], [-9.825, 7.553, 14.222], [-11.579, 9.493, 14.101], [-12.3, 12.454, 16.413], [-9.407, 6.075, 16.472], [-11.245, 7.996, 16.487], [-11.979, 5.463, 16.434], [-13.036, 9.919, 16.505], [-13.807, 7.359, 16.44], [-19.243, 13.097, 16.454], [-14.869, 11.796, 16.408], [-15.634, 9.271, 16.457], [-16.361, 6.733, 16.331], [-17.426, 11.176, 16.399], [-8.669, 8.635, 16.424], [-10.476, 10.537, 16.46], [-6.512, 5.242, 18.792], [-8.328, 7.146, 18.792], [-10.143, 9.049, 18.792], [-10.888, 6.511, 18.792], [-11.958, 10.953, 18.792], [-12.703, 8.415, 18.792], [-13.448, 5.876, 18.792], [-13.774, 12.857, 18.792], [-14.518, 10.318, 18.792], [-15.263, 7.78, 18.792], [-16.334, 12.222, 18.792], [-17.078, 9.684, 18.792], [-18.894, 11.588, 18.792], [-13.417, 11.376, 21.039], [-15.232, 13.28, 21.039], [-12.346, 6.934, 21.039], [-17.792, 12.645, 21.039], [-14.162, 8.838, 21.039], [-14.906, 6.299, 21.039], [-10.857, 12.011, 21.039], [-15.977, 10.741, 21.039], [-16.722, 8.203, 21.039], [-7.971, 5.665, 21.039], [-18.537, 10.107, 21.039], [-9.786, 7.568, 21.039], [-11.602, 9.472, 21.039]]}, "work_of_adhesion_is_capped": "The calculated work to part is larger than the metal's own work of cohesion, so the work of adhesion is the latter. The work to part is the interface's, and a margin of under about 0.1 J/m² doesn't settle which would break first.", "notes_on_the_results": {"warnings": ["By PET-MAD's energies of known phases, these two would react, by 0.51 eV an atom. This is their contact before any new phase has grown."]}, "run_times": ["search of a film's placings with PET-MAD (100 atoms): 71 s on 16 vCPUs (AMD EPYC).", "r²SCAN+rVV10 relaxation of a slab, 5 runs (48 to 100 atoms): 32 to 218 s each on 16 vCPUs (AMD EPYC, Intel Xeon)."]}